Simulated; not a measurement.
{"series": "Ions by the loss of Br from CHₙBr2, in the gas", "what_changes": "the number of H ligands, n", "about": "These values are gathered from the members' own records, and the series may have further members that aren't given here. A pair of members is compared in the methods that have both. The methods disagree on it if two put it in opposite orders, each by more than any stated margin, and it's otherwise too close to tell if one is within that margin. Signs are counted likewise. A percentage is null where the mean size is within the margin. Agreement between methods doesn't show that they're right.", "quantities": [{"quantity": "the threshold at 0 K of dissociative attachment, with the electron on what is lost, in eV", "methods_and_checks": ["A threshold is the least energy that an electron has to bring for the parts at rest, with no barrier or resonance calculated, and a negative one means that the step gives out energy. Single points in PySCF, in a triple-zeta basis with diffuse functions (quadruple zeta for CCSD(T)), on ωB97X-D3(BJ) structures, with a shared spin–orbit shift and, unless the value is vertical, zero-point energy. A member may never have been made. Each ion has the lowest form that any start reached. Other isomers weren't searched for, and may lie lower. Thresholds of attachment aren't checked against measurements."], "members": [{"member": "e⁻ + CBr2 → CBr + Br⁻", "ωB97M-V": -0.6, "PBE0-D3(BJ)": -0.51, "r²SCAN-D4": -0.55, "B2GP-PLYP-D3(BJ)": -0.61, "CCSD(T)": -0.62}, {"member": "e⁻ + CHBr2 → CHBr + Br⁻", "note": "The methods disagree on the spin of CHBr: the triplet is lower in PBE0-D3(BJ), by up to 0.05 eV. The relaxed CHBr is taken as the singlet in every method. In the reference determinant of CCSD(T), CHBr is a mixture of spins (⟨S²⟩ is 0.43, against 0.00 for a pure singlet), which makes CCSD(T) less sure.", "ωB97M-V": -0.33, "PBE0-D3(BJ)": 0.02, "r²SCAN-D4": -0.17, "B2GP-PLYP-D3(BJ)": -0.19, "CCSD(T)": -0.32}, {"member": "e⁻ + CH2Br2 → CH2Br + Br⁻", "ωB97M-V": -0.54, "PBE0-D3(BJ)": -0.55, "r²SCAN-D4": -0.71, "B2GP-PLYP-D3(BJ)": -0.55, "CCSD(T)": -0.55}], "agreement": {"margin": 0.05, "all methods": {"on_each_member's_sign": {"agree": 2, "disagree": 0, "too_close_to_tell": 1}, "on_each_pair's_order": {"agree": 2, "disagree": 1}}, "PBE0-D3(BJ) against ωB97M-V": {"on_each_member's_sign": {"agree": 2, "disagree": 0, "too_close_to_tell": 1}, "on_each_pair's_order": {"agree": 2, "disagree": 0, "too_close_to_tell": 1}, "mean_difference": 0.143, "mean_absolute_difference_as_percent_of_the_mean_size": 30.6, "mean_absolute_difference_in_changes_between_members_as_percent_of_their_mean_size": 133.3}, "r²SCAN-D4 against ωB97M-V": {"on_each_member's_sign": {"agree": 3, "disagree": 0}, "on_each_pair's_order": {"agree": 2, "disagree": 1}, "mean_difference": 0.0133, "mean_absolute_difference_as_percent_of_the_mean_size": 25.9, "mean_absolute_difference_in_changes_between_members_as_percent_of_their_mean_size": 122.2}, "B2GP-PLYP-D3(BJ) against ωB97M-V": {"on_each_member's_sign": {"agree": 3, "disagree": 0}, "on_each_pair's_order": {"agree": 3, "disagree": 0}, "mean_difference": 0.04, "mean_absolute_difference_as_percent_of_the_mean_size": 10.9, "mean_absolute_difference_in_changes_between_members_as_percent_of_their_mean_size": 55.6}, "CCSD(T) against ωB97M-V": {"on_each_member's_sign": {"agree": 3, "disagree": 0}, "on_each_pair's_order": {"agree": 3, "disagree": 0}, "mean_difference": -0.00667, "mean_absolute_difference_as_percent_of_the_mean_size": 2.7, "mean_absolute_difference_in_changes_between_members_as_percent_of_their_mean_size": 11.1}}}, {"quantity": "the threshold at 0 K of dissociative ionisation, in eV", "methods_and_checks": ["A threshold is the least energy that an electron has to bring for the parts at rest, with no barrier or resonance calculated, and a negative one means that the step gives out energy. Single points in PySCF, in a triple-zeta basis with diffuse functions (quadruple zeta for CCSD(T)), on ωB97X-D3(BJ) structures, with a shared spin–orbit shift and, unless the value is vertical, zero-point energy. A member may never have been made. Each ion has the lowest form that any start reached. Other isomers weren't searched for, and may lie lower. The check that follows covers only the members that are marked as within it. On 16 measured thresholds of dissociative ionisation (of halomethanes, three hydrides and three carbonyls), ωB97M-V is off by a mean of 0.25 eV (2.1%), which passes the limit of 3% that was set beforehand, as do its trends."], "members": [{"member": "e⁻ + CBr2 → CBr⁺ + Br + 2 e⁻", "note": "It's within the check.", "ωB97M-V": 11.32, "PBE0-D3(BJ)": 11.67, "r²SCAN-D4": 11.71, "B2GP-PLYP-D3(BJ)": 11.34, "CCSD(T)": 11.27}, {"member": "e⁻ + CHBr2 → CHBr⁺ + Br + 2 e⁻", "ωB97M-V": 11.9, "PBE0-D3(BJ)": 12.11, "r²SCAN-D4": 12.09, "B2GP-PLYP-D3(BJ)": 11.88, "CCSD(T)": 11.88}, {"member": "e⁻ + CH2Br2 → CH2Br⁺ + Br + 2 e⁻", "note": "It's within the check.", "ωB97M-V": 11.25, "PBE0-D3(BJ)": 11.43, "r²SCAN-D4": 11.41, "B2GP-PLYP-D3(BJ)": 11.25, "CCSD(T)": 11.27}], "agreement": {"margin": 0.05, "all methods": {"on_each_member's_sign": {"agree": 3, "disagree": 0}, "on_each_pair's_order": {"agree": 2, "disagree": 0, "too_close_to_tell": 1}}, "PBE0-D3(BJ) against ωB97M-V": {"on_each_member's_sign": {"agree": 3, "disagree": 0}, "on_each_pair's_order": {"agree": 3, "disagree": 0}, "mean_difference": 0.247, "mean_absolute_difference_as_percent_of_the_mean_size": 2.1, "mean_absolute_difference_in_changes_between_members_as_percent_of_their_mean_size": 26.2}, "r²SCAN-D4 against ωB97M-V": {"on_each_member's_sign": {"agree": 3, "disagree": 0}, "on_each_pair's_order": {"agree": 3, "disagree": 0}, "mean_difference": 0.247, "mean_absolute_difference_as_percent_of_the_mean_size": 2.1, "mean_absolute_difference_in_changes_between_members_as_percent_of_their_mean_size": 35.4}, "B2GP-PLYP-D3(BJ) against ωB97M-V": {"on_each_member's_sign": {"agree": 3, "disagree": 0}, "on_each_pair's_order": {"agree": 3, "disagree": 0}, "mean_difference": 0.0, "mean_absolute_difference_as_percent_of_the_mean_size": 0.1, "mean_absolute_difference_in_changes_between_members_as_percent_of_their_mean_size": 6.2}, "CCSD(T) against ωB97M-V": {"on_each_member's_sign": {"agree": 3, "disagree": 0}, "on_each_pair's_order": {"agree": 2, "disagree": 0, "too_close_to_tell": 1}, "mean_difference": -0.0167, "mean_absolute_difference_as_percent_of_the_mean_size": 0.3, "mean_absolute_difference_in_changes_between_members_as_percent_of_their_mean_size": 10.8}}}, {"quantity": "the threshold at 0 K of dissociative attachment, with the electron on what remains, in eV", "methods_and_checks": ["A threshold is the least energy that an electron has to bring for the parts at rest, with no barrier or resonance calculated, and a negative one means that the step gives out energy. Single points in PySCF, in a triple-zeta basis with diffuse functions (quadruple zeta for CCSD(T)), on ωB97X-D3(BJ) structures, with a shared spin–orbit shift and, unless the value is vertical, zero-point energy. A member may never have been made. Each ion has the lowest form that any start reached. Other isomers weren't searched for, and may lie lower. Thresholds of attachment aren't checked against measurements."], "members": [{"member": "e⁻ + CBr2 → CBr⁻ + Br", "ωB97M-V": 1.18, "PBE0-D3(BJ)": 1.2, "r²SCAN-D4": 1.15, "B2GP-PLYP-D3(BJ)": 1.16, "CCSD(T)": 1.19}, {"member": "e⁻ + CHBr2 → CHBr⁻ + Br", "ωB97M-V": 1.48, "PBE0-D3(BJ)": 1.69, "r²SCAN-D4": 1.63, "B2GP-PLYP-D3(BJ)": 1.56, "CCSD(T)": 1.47}, {"member": "e⁻ + CH2Br2 → CH2Br⁻ + Br", "ωB97M-V": 1.8, "PBE0-D3(BJ)": 1.99, "r²SCAN-D4": 1.92, "B2GP-PLYP-D3(BJ)": 1.88, "CCSD(T)": 1.81}], "agreement": {"margin": 0.05, "all methods": {"on_each_member's_sign": {"agree": 3, "disagree": 0}, "on_each_pair's_order": {"agree": 3, "disagree": 0}}, "PBE0-D3(BJ) against ωB97M-V": {"on_each_member's_sign": {"agree": 3, "disagree": 0}, "on_each_pair's_order": {"agree": 3, "disagree": 0}, "mean_difference": 0.14, "mean_absolute_difference_as_percent_of_the_mean_size": 9.4, "mean_absolute_difference_in_changes_between_members_as_percent_of_their_mean_size": 30.6}, "r²SCAN-D4 against ωB97M-V": {"on_each_member's_sign": {"agree": 3, "disagree": 0}, "on_each_pair's_order": {"agree": 3, "disagree": 0}, "mean_difference": 0.08, "mean_absolute_difference_as_percent_of_the_mean_size": 6.7, "mean_absolute_difference_in_changes_between_members_as_percent_of_their_mean_size": 29.0}, "B2GP-PLYP-D3(BJ) against ωB97M-V": {"on_each_member's_sign": {"agree": 3, "disagree": 0}, "on_each_pair's_order": {"agree": 3, "disagree": 0}, "mean_difference": 0.0467, "mean_absolute_difference_as_percent_of_the_mean_size": 4.0, "mean_absolute_difference_in_changes_between_members_as_percent_of_their_mean_size": 16.1}, "CCSD(T) against ωB97M-V": {"on_each_member's_sign": {"agree": 3, "disagree": 0}, "on_each_pair's_order": {"agree": 3, "disagree": 0}, "mean_difference": 0.00333, "mean_absolute_difference_as_percent_of_the_mean_size": 0.7, "mean_absolute_difference_in_changes_between_members_as_percent_of_their_mean_size": 3.2}}}]}